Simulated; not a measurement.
{"formula": "BaSn2Sb2", "space_group": "R-3m", "property": "plasma frequency and Fermi velocity", "method": {"name": "r²SCAN+rVV10", "program": "The DFT code and BoltzTraP2 26.3.1", "known_error": "In our tests on 28 metals, its plasma frequencies missed the measured ones by 13% in the median and were mostly too high, most of all in the magnets Fe and FeSn, at 1.7 and 2.6 times the measured."}, "caution": "Some of these results are doubtful; see the notes after them.", "structure": {"cell": {"a": 4.543, "c": 28.49}, "sites": [["Ba", "3a", 0, 0, 0], ["Sn", "6c", 0, 0, 0.204], ["Sb", "6c", 0, 0, 0.4131]], "relaxed_in": "r²SCAN+rVV10", "starting_structure": "a calculated one from the Alexandria database"}, "values": {"plasma_frequency_eV": null, "rms_fermi_velocity_1e5_m_per_s": null, "resistivity_times_mean_free_path_1e-16_ohm_m2": null}, "ground_state": {"method": "r²SCAN+rVV10", "program": "dft", "energy_above_hull_meV_per_atom": 2, "magnetic_order": "none"}, "notes_on_the_results": {"notes": ["BoltzTraP2 interpolated the bands from 1008 irreducible k-points. The sums over the Fermi surface are at 300 K, without spin–orbit coupling. The plasma frequency is Drude's, unscreened. All electrons are taken to have one mean free path λ, which isn't calculated. Correlations that make electrons heavier are left out. The figures below failed a check, so they are only a guide, and aren't given as values.", "The plasma frequency is 0.25 eV in the ab plane and 0.08 along c, with a root mean square of 0.21. The root-mean-square velocity is 3.11 × 10⁵ m/s. On their own k-mesh, these sums have 0.006 states per eV and atom at the Fermi level.", "The resistivity times λ is 2800 × 10⁻¹⁶ Ω m² in the ab plane and 20000 along c, with a harmonic mean of 3900. A product of over 999 isn't given as a value, since it is only rough, and the k-mesh's noise can make it far too low.", "With under 0.02 states per eV and atom at the Fermi level the sums are unsure, since the k-meshes may miss or misjudge such small pockets of carriers. The valence and conduction bands overlap by next to nothing, if at all, so the number of carriers depends strongly on the temperature.", "A plasma frequency under 0.2 eV may be mostly the k-mesh's noise.", "The remaining notes are on the crystal's structure and ground state.", "The ground state's bands, in r²SCAN+rVV10, touch or overlap only slightly, and that functional can close a real gap."]}, "run_times": {"this_property": ["r²SCAN+rVV10 single point with band energies (5 atoms, 338 k-points, bands at 50 k-points): 15 s on 4 vCPUs (AMD EPYC).", "r²SCAN+rVV10 single point with band energies, 6 runs (5 atoms, 338 k-points): from 8 s (bands at 144 k-points) to 23 s (bands at 1,008 k-points) on 16 vCPUs (AMD EPYC), summing to 88 s.", "BoltzTraP2, band interpolation and Boltzmann transport, 4 runs (5 atoms, 4 bands): from 4 s (50 irreducible k-points) to 9 s (1,008 irreducible k-points) on 4 vCPUs (AMD EPYC), summing to 22 s.", "Together these used 26 vCPU-minutes."]}}